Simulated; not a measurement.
{"formula": "Ag2HgGeTeS3", "space_group": "Cm", "property": "point defect", "of": {"defect": "S vacancy", "site": ["S", "4b", 0.3535, 0.2756, 0.2332]}, "method": {"name": "r²SCAN+rVV10 supercell at one k-point, searched from several starting structures in PBEsol, corrected for its size, and set against HSE06's band edges", "program": "VASP 6.6.1, with our DFT code for the band edges and the permittivity, and pydefect 0.10.1 for the correction", "known_error": "Seven anion vacancies' levels were 0.6 eV from measured ones on average; formation energies were 0.5 eV off for Schottky and Frenkel pairs, nearly all in halides, and a like calculation of neutral oxygen vacancies was 0.8 eV off."}, "notes": ["The remaining notes are on the crystal's structure and ground state.", "r²SCAN+rVV10 puts Cu's and Ag's filled d levels too high, so such a compound's gap is typically 0.6 to 1.1 eV too narrow, and can close."], "caution": "Some of these results are doubtful; see the notes after them.", "values": {"host_band_gap_eV": 0.8, "stable_charges": [2, 0], "further_charges_may_be_stable": true, "transition_levels": [{"charges": "+2/0", "above_valence_band_eV": 0.17, "below_conduction_band_eV": 0.63}], "formation_energy_with_fermi_level_at_valence_band_top_eV": {"+2": 0.9, "+1": 1.41, "0": 1.25}, "formation_energy_with_fermi_level_in_mid_gap_eV": 1.25, "growth_for_these_energies": {"favours_the_defect": "most", "chemical_potentials_from_elements_at_0_K_eV": {"S": -0.56}, "in_equilibrium_with": ["the phases into which the crystal would decompose, in its place", "elemental Ag", "solid Ag₂GeS₃ from our own calculations", "solid GeS₂ from the Materials Project"]}, "opposite_growth": {"chemical_potentials_from_elements_at_0_K_eV": {"S": -0.2}, "in_equilibrium_with": ["the phases into which the crystal would decompose, in its place", "elemental Te", "solid HgTe from the Materials Project", "solid Ag₂GeS₃ from our own calculations", "solid Ag₂HgGeS₄ from the Materials Project"], "adds_to_formation_energy_eV": 0.36}, "capture_of_a_carrier": {"charge_before": 1, "captures": "hole", "zero_phonon_line_eV": 0.51, "relaxation_energy_eV": 0.24, "mean_phonon_energy_meV": 16, "huang_rhys_factor": 15.1, "classical_barrier_to_nonradiative_capture_eV": 0.07, "emission_peak_if_radiative_eV": null, "emission_width_at_300_K_eV": null}}, "structure": {"cell": {"a": 8.299, "b": 7.956, "c": 7.139, "beta": 124.1}, "sites": [["Ag", "4b", 0, 0.1998, 0], ["Hg", "2a", 0.4423, 0, 0.477], ["Ge", "2a", 0.9406, 0, 0.4612], ["Te", "2a", 0.3139, 0, 0.7557], ["S", "2a", 0.8216, 0, 0.6726], ["S", "4b", 0.3535, 0.2756, 0.2332]], "relaxed_in": "r²SCAN+rVV10", "starting_structure": "a calculated one from the Open Quantum Materials Database"}, "ground_state": {"method": "r²SCAN+rVV10", "program": "our DFT code", "energy_above_hull_meV_per_atom": 41, "magnetic_order": "none"}, "notes_on_the_results": {"notes": ["Charges from +2 to 0 were calculated, in a supercell of 48 atoms whose images lie 10.8 Å apart. There, at one mean-value k-point, away from Γ, VASP relaxed eight defect structures with PBEsol, and then, with r²SCAN+rVV10, the best at each charge that the defect held. A relaxation stops, often at its first step in the second functional, once it is predicted to gain under 4 meV more in the first or 8 meV in the second, and that gain is counted. One that runs out of steps may have up to 50 meV left. The size correction (after Kumagai and Oba) uses a static permittivity taken as 10.9 to 16.6 by axis. In our DFT code's perturbation theory with r²SCAN a polar vibration is too near zero in frequency to fix the permittivity, and that vibration is taken as real and very soft. That functional gives this crystal a direct gap of only 0.34 eV, so the permittivity is a rough one, from a coarse k-mesh that avoids the points of high symmetry. Of two sites it is on the one that is lowest at a charge of +2, by 0.25 eV in PBEsol. Its other charges were started only there, and on another site its levels may differ.", "Aligned by the mean electrostatic potential, HSE06's valence-band top lies 0.37 eV below r²SCAN+rVV10's, and its conduction-band bottom 0.21 eV above r²SCAN+rVV10's, whose gap is 0.23 eV with the supercell's settings. These values leave out spin–orbit coupling, which hardly changes the ground state's gap. Unless it is said below, a deep level stays put while those edges move, so its depth changes by that edge's shift.", "The level (+2/0) takes more than one electron at once (negative U), and there the charge +1 lies 0.33 eV higher.", "At a charge of +2, one Ge atom nearby moves 1.0 Å away from the site, and then has 2 S at 2.19 Å and 1 Te at 2.54 Å. At a charge of 0, its nearest Ge (at first 2.25 Å away) moves about 0.5 Å inwards, its 2 nearest Ag (at first 2.50 to 2.56 Å away) move by 0.4 to 0.9 Å outwards, and its nearest Hg (at first 2.63 Å away) moves about 0.65 Å outwards.", "These energies put the crystal 41 meV per atom above its competing phases of other formulas, so it is taken as level with them, which narrows the chemical potentials' range or fixes them.", "At a charge of +1 the defect can capture a hole from the valence-band top, which frees 0.51 eV. The atoms then move, by 7.8 amu^½ Å in mass-weighted distance, and give 0.24 eV to phonons, so the emission peaks at 0.26 eV. By the forces that set off that motion, the phonons' mean energy is 16 meV, and so the Huang–Rhys factor is 15. That makes the band 0.15 eV wide at half its height in the cold, and 0.27 eV at 300 K. The two states' parabolas cross 0.07 eV up, which is the classical barrier to capture without light. Any error in HSE06's gap passes into these energies. This capture is at the level (+2/+1), 0.51 eV above the valence-band top and 0.29 eV below the conduction-band bottom. That isn't among the levels above, since the state at a charge of +1 misses being stable by 0.33 eV where it comes nearest. In that state, with one unpaired electron and 54% of the atoms' spin on one Ge, one Te and one S, one Ge atom nearby moves 1.5 Å away from the site, and then has 2 S at 2.29 Å and 1 Te at 2.64 Å. Stiff modes rule the phonons' mean energy, so the Huang–Rhys factor is a lower bound. By these energies so much of what the capture frees goes to phonons that it would hardly give light, so its peak and width are only for information. In our tests in GaN, this method's emission peaks were 0.15 to 0.9 eV too low.", "No run was made at a negative charge, since the search stops where PBEsol shows no level of the defect's own for more electrons, so such a state isn't ruled out. That near the valence-band top, and at so high a charge, (+2/0) may not lie in the gap at all, given the error of the correction for the cell's size.", "The level (+2/0) lies inside r²SCAN's own valence band, and would leave the gap if it moved with that edge to HSE06's. Only the nearest neighbours are listed, so longer bonds may be left out."]}, "run_times": {"this_property": ["Our DFT code, r²SCAN single point, 2 runs (8 atoms): 12 s (60 k-points) and 14 s (200 k-points) on 4 vCPUs.", "Our DFT code, r²SCAN single point with band energies (8 atoms, 128 k-points, bands at 173 k-points): 14 s on 16 vCPUs (AMD EPYC).", "Our DFT code, r²SCAN single point with band energies (8 atoms, 128 k-points, bands at 31 k-points): 16 s on 4 vCPUs (Intel Xeon 6975P-C).", "Our DFT code, HSE06 single point with band energies, 2 runs (8 atoms, 75 k-points): 67 s (bands at 5 k-points) and 78 s (bands at 4 k-points) on 16 vCPUs (AMD EPYC).", "Our DFT code, HSE06 single point (8 atoms, 75 k-points): 67 s on 16 vCPUs (AMD EPYC).", "Our DFT code, r²SCAN single point with band energies (8 atoms, 100 k-points, bands at 4 k-points): 12 s on 4 vCPUs (Intel Xeon).", "Our DFT code, r²SCAN DFPT permittivity and Born charges with their ground state (8 atoms, 45 k-points): 13 min on 4 vCPUs (Intel Xeon Platinum 8259CL).", "Our DFT code, r²SCAN DFPT Γ-point phonons with their ground state (8 atoms, 45 k-points): 52 min on 4 vCPUs (Intel Xeon).", "pydefect, finite-size charge corrections, 13 runs: 2 to 4 s each on 4 vCPUs, summing to 29 s.", "Its runs, timed or not, include those on the perfect crystal, and any on an element, but not those behind its hull of competing phases."]}}